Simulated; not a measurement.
{"formula": "ZrCoIr2", "space_group": "P4/mmm", "property": "magnetic ground state among collinear orders", "method": {"name": "r²SCAN", "program": "dft", "known_error": "On metals of V to Ni other than oxides and halides in our tests, it told rightly whether a magnet has a net moment or is an antiferromagnet in 82 of 96, made strong magnets' net moments 14% too large on average, and gave moments to 13 of 22 that have no magnetic order. Its competing phases and elements may have used any of our builds. Put on one zero, their energies agreed within 0.13 meV per atom in nine of ten, but about one magnetic run in fifty ended in another state."}, "notes": ["The moments are spins alone, and a site's is that within a sphere whose radius is about 0.4 of its atom's shortest bond.", "The values with spin–orbit coupling rest on a further run, with no atom moved and the spins started along c. All the others leave it out.", "r²SCAN puts the magnetic metals Cr, Fe and Co too low in energy beside many of their compounds, so one that has been made can seem unstable, most of all where that element is among its competing phases.", "Plain r²SCAN's moments in the antiferromagnetic metals that we tested were about right where the measured ones are large, but 1 to 2 μB too high where those are about 2 μB or less. Plain r²SCAN also gives moments, small or large, to many metals that have no magnetic order."], "caution": "Some of these results are doubtful; see the notes after them.", "structure": {"cell": {"a": 3.978, "c": 3.774}, "sites": [["Zr", "1a", 0, 0, 0], ["Co", "1c", 0.5, 0.5, 0], ["Ir", "2e", 0, 0.5, 0.5]], "relaxed_in": "r²SCAN", "starting_structure": "a calculated one from the Alexandria database"}, "values": {"magnetic_order": "antiferromagnetic", "kind_of_order_is_decided_in_this_method": true, "net_moment_μB_per_formula_unit": 0.0, "site_moments_μB": {"Co": [1.75, -1.75]}, "with_spin_orbit": {"sizes_of_spin_moments_μB": {"Co": 1.73}}, "without_it_on_the_same_k_points": {"sizes_of_spin_moments_μB": {"Co": 1.75}}, "list_of_orders": [{"order": "the ground state's order (spins opposed in none of the Co–Co pairs at 3.83 Å and all at 3.95 Å)", "energy_meV_per_magnetic_atom": -109}, {"order": "spins opposed in none of the Co–Co pairs at 3.83 Å and half at 3.95 Å", "energy_meV_per_magnetic_atom": -102}, {"order": "spins opposed in none of the Co–Co pairs at 3.83 Å and 3/4 at 3.95 Å", "energy_meV_per_magnetic_atom": -102}, {"order": "spins opposed in all of the Co–Co pairs at 3.83 Å and none at 3.95 Å", "energy_meV_per_magnetic_atom": -16.8}, {"order": "parallel spins", "energy_meV_per_magnetic_atom": 0}]}, "ground_state": {"method": "r²SCAN", "program": "dft", "energy_above_hull_meV_per_atom": 68}, "notes_on_the_results": {"notes": ["By their coarse meshes of k-points, the list's energies can be several meV off.", "Spins are parallel out to 3.77 Å, and opposed in all of the Co–Co pairs at 3.98 Å and in all at 5.48 Å. The spins form alternating (110) layers, 2.8 Å apart.", "This is the lowest state found from eight collinear starts. The list's distances and energies, per Co, are from rougher runs with fewer k-points, on the structure to which parallel spins first relaxed. With the two compared states relaxed and with the full k-points, this state lies 83 meV per Co below parallel spins. The list leaves out further states, from −4.4 up."]}}